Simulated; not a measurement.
{"series": "MoCp2Cl2* → MoCp2Cl* + Cl* (Cp is cyclopentadienyl, C5H5) on Mo(110)", "what_changes": "the layer that covers the face", "about": "These values are gathered from the members' own records, and the series may have further members that aren't given here. A pair of members is compared in the methods that have both. The methods disagree on it if two put it in opposite orders, each by more than any stated margin, and it's otherwise too close to tell if one is within that margin. Signs are counted likewise. A percentage is null where the mean size is within the margin. Agreement between methods doesn't show that they're right.", "quantities": [{"quantity": "the top above the free molecule, in eV", "methods_and_checks": ["Plane-wave PAW DFT. rev-vdW-DF2 made the structures and vibrations, from starts that learned potentials proposed, and r²SCAN+rVV10, optB88-vdW and RPBE are single points on those structures. optB88-vdW is close kin to rev-vdW-DF2, so their agreement shows little. RPBE has no dispersion, so it binds large fragments too weakly, to the slab and to each other. A star marks what is adsorbed. Energies are electronic, with no zero-point energy unless they say so. PET-MAD ran with D3 dispersion. A covered cell keeps its whole layer, and no barrier to getting through that is counted. Against 15 barriers of small molecules on Ru, Rh, Ir and NiAl, derived from measurements (three are those of functionals that match molecular beams, one of them RPBE), the mean absolute error was 0.41 eV (46% of the mean size) in rev-vdW-DF2, 0.50 (55%) in r²SCAN+rVV10, 0.35 (39%) in optB88-vdW and 0.16 (18%) in RPBE. On average rev-vdW-DF2 put the 7 from the gas 0.56 eV (77%) too low, the 5 splittings on the surface 0.29 eV (31%) too low and the 3 recombinations 0.28 eV (22%) too high. In rev-vdW-DF2, 29 differences between them of over 0.2 eV (0.87 on average) were 58% off, and 86% had the right sign. So rev-vdW-DF2 missed our pass mark (0.2 eV and 25%, with differences under 50% off and 85% right in sign). RPBE met it. Trends between faces are barely tested. No measured case had a halogen, a precursor or a large ligand, or was on Mo or a silicide. That check is of clean faces. Among spectators only two values were checked, water's binding among O on Ru and CO's barrier to burning among O on Rh (with 0.44 of a layer, against the measured 0.5), and the mean absolute error was 0.18 eV (20% of the mean size) in rev-vdW-DF2, 0.33 (37%) in r²SCAN+rVV10, 0.18 (21%) in optB88-vdW and 0.27 (30%) in RPBE. These are too few for a pass."], "members": [{"member": "none", "rev-vdW-DF2": -3.02, "r²SCAN+rVV10": -3.32, "optB88-vdW": -2.81, "RPBE": -0.64}, {"member": "C2H5*, 6 in the cell, or 3.4 a nm²", "note": "Its own record lists doubts.", "rev-vdW-DF2": -2.09, "r²SCAN+rVV10": -2.44, "optB88-vdW": -2.05, "RPBE": 0.52}, {"member": "CH3*, 10 in the cell, or 5.7 a nm²", "note": "Its own record lists doubts.", "rev-vdW-DF2": -0.56, "r²SCAN+rVV10": -0.91, "optB88-vdW": -0.7, "RPBE": 1.83}, {"member": "Cl*, 12 in the cell, or 6.8 a nm²", "note": "On the lowest proposed path DFT found no saddle, and its start relaxed straight to the products. Its own record lists doubts.", "rev-vdW-DF2": -1.23, "r²SCAN+rVV10": -1.42, "optB88-vdW": -1.42, "RPBE": 0.74}, {"member": "CO*, 16 in the cell, or 9.1 a nm²", "note": "Its own record lists doubts.", "rev-vdW-DF2": -2.35, "r²SCAN+rVV10": -2.77, "optB88-vdW": -2.44, "RPBE": 0.17}, {"member": "NH*, 16 in the cell, or 9.1 a nm²", "note": "Its own record lists doubts. ", "r²SCAN+rVV10": -1.9, "optB88-vdW": -1.59, "RPBE": 0.43}, {"member": "H*, 20 in the cell, or 11.4 a nm²", "note": "Its own record lists doubts.", "rev-vdW-DF2": -2.29, "r²SCAN+rVV10": -2.61, "optB88-vdW": -2.36, "RPBE": -0.69}, {"member": "O*, 20 in the cell, or 11.4 a nm²", "note": "In DFT a rough band between a minimum of the reactants and one of the products showed no saddle above both, so the top is the highest minimum on it. Its own record lists doubts. ", "rev-vdW-DF2": -2.07, "r²SCAN+rVV10": -2.51, "optB88-vdW": -2.2, "RPBE": -0.36}, {"member": "Si*, 20 in the cell, or 11.4 a nm²", "note": "Its own record lists doubts.", "rev-vdW-DF2": -0.94, "r²SCAN+rVV10": -1.18, "optB88-vdW": -1.05, "RPBE": 0.17}, {"member": "Al*, 25 in the cell, or 14.3 a nm²", "note": "On the lowest proposed path DFT found no saddle, and its start relaxed straight to the products. Its own record lists doubts.", "rev-vdW-DF2": -1.43, "r²SCAN+rVV10": -1.74, "optB88-vdW": -1.53, "RPBE": -0.26}, {"member": "Zn*, 25 in the cell, or 14.3 a nm²", "note": "Its own record lists doubts.", "rev-vdW-DF2": -1.07, "r²SCAN+rVV10": -1.52, "optB88-vdW": -1.24, "RPBE": 0.04}, {"member": "B*, 42 in the cell, or 24.0 a nm²", "note": "Its own record lists doubts.", "rev-vdW-DF2": -1.63, "r²SCAN+rVV10": -1.74, "optB88-vdW": -1.78, "RPBE": -0.56}]}]}